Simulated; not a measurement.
{"formula": "Ni4PtZn", "space_group": "Cmmm", "property": "magnetic ground state among collinear orders", "method": {"name": "r²SCAN", "program": "dft", "known_error": "On metals of V to Ni other than oxides and halides in our tests, it told rightly whether a magnet has a net moment or is an antiferromagnet in 82 of 96, made strong magnets' net moments 14% too large on average, and gave moments to 13 of 22 that have no magnetic order. Its competing phases and elements may have used any of our builds. Put on one zero, their energies agreed within 0.13 meV per atom in nine of ten, but about one magnetic run in fifty ended in another state."}, "notes": ["The moments are spins alone, and a site's is that within a sphere whose radius is about 0.4 of its atom's shortest bond.", "A label such as Ni1 counts that element's sites, in the structure's order.", "The values with spin–orbit coupling rest on a further run, with no atom moved and the spins started along c. All the others leave it out.", "Moments that are too large can reverse the polarisation's sign, as they do in iron.", "In our tests r²SCAN made most magnetic metals' net moments too large, a few by over half. A weak moment can be several times too large, and even a large one may not be real."], "caution": "Some of these results are doubtful; see the notes after them.", "values": {"magnetic_order": "ferromagnetic", "kind_of_order_is_decided_in_this_method": true, "net_moment_μB_per_formula_unit": 2.76, "magnetisation_T": 0.45, "site_moments_μB": {"Ni1": 0.71, "Ni2": 0.77, "Pt": 0.13, "Zn": -0.03}, "spin_polarisation_at_fermi_level_percent": -64, "with_spin_orbit": {"sizes_of_spin_moments_μB": {"Ni": 0.71}, "net_spin_moment_μB_per_formula_unit": 2.63}, "without_it_on_the_same_k_points": {"sizes_of_spin_moments_μB": {"Ni": 0.71}, "net_spin_moment_μB_per_formula_unit": 2.63}, "list_of_orders": [{"order": "parallel spins", "energy_meV_per_magnetic_atom": 0}, {"order": "spins opposed in none of the Ni1–Ni2 pairs at 2.44 Å, none of the Ni2–Ni2 pairs at 2.45 Å, none at 3.60 Å and all at 3.80 Å", "energy_meV_per_magnetic_atom": 17.1}, {"order": "spins opposed in all of the Ni1–Ni2 pairs at 2.44 Å, all of the Ni2–Ni2 pairs at 2.45 Å, none at 3.60 Å and none at 3.80 Å (0.4 μB on Ni)", "energy_meV_per_magnetic_atom": 52}]}, "structure": {"cell": {"a": 3.618, "b": 10.882, "c": 3.599}, "sites": [["Ni", "4i", 0, 0.3253, 0], ["Ni", "4j", 0, 0.1744, 0.5], ["Pt", "2a", 0, 0, 0], ["Zn", "2c", 0.5, 0, 0.5]], "relaxed_in": "r²SCAN", "starting_structure": "a calculated one from the Alexandria database"}, "ground_state": {"method": "r²SCAN", "program": "dft", "energy_above_hull_meV_per_atom": 64}, "notes_on_the_results": {"notes": ["By their coarse meshes of k-points, the list's energies can be several meV off.", "The polarisation is averaged over about 0.1 eV, and is negative since it favours the minority spin.", "This is the lowest state found from 25 collinear starts. The list's distances and energies, per Ni, are from rougher runs with fewer k-points, on the structure relaxed from parallel spins. With the two compared states relaxed and with the full k-points, the best other state lies 17.3 meV per Ni higher. The list leaves out further states, from +56 up."]}}